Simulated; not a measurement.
{"formula": "Ag7Te3Se", "space_group": "Cm", "property": "electric field gradients and quadrupole couplings", "method": {"name": "r²SCAN+rVV10", "program": "dft", "known_error": "In our tests on 74 crystals, 83 quadrupole couplings of various elements lay typically 10% from the measured ones, and within 25% four times in five, though small ones can be far off."}, "notes": ["The gradients are for atoms at rest. Vzz is the tensor's principal value of largest size. A site's number counts its element's sites in the structure's order.", "Spin–orbit coupling is left out, which can move the gradients at and beside Te. In our tests it moved some heavy elements' by next to nothing, and Bi's in Bi₂Se₃ by over half."], "caution": "Some of these results are doubtful; see the notes after them.", "structure": {"cell": {"a": 9.333, "b": 9.114, "c": 7.679, "beta": 125.8}, "sites": [["Ag", "2a", 0, 0, 0], ["Ag", "2a", 0.2284, 0, 0.4685], ["Ag", "2a", 0.4606, 0, 0.9335], ["Ag", "4b", 0.0456, 0.2673, 0.4411], ["Ag", "4b", 0.2949, 0.2541, 0.9721], ["Te", "2a", 0.848, 0, 0.2341], ["Te", "4b", 0.4117, 0.264, 0.7034], ["Se", "2a", 0.3594, 0, 0.2097]], "relaxed_in": "r²SCAN+rVV10", "starting_structure": "a calculated one from the Alexandria database"}, "values": {"sites": {"Ag1": {"Vzz_1e21_V_per_m2": -2.87, "asymmetry": 0.36, "Vzz_axis": "at 19° to its shortest bond (to Se)"}, "Ag2": {"Vzz_1e21_V_per_m2": -1.77, "asymmetry": 0.95, "Vzz_axis": "at 87° to its shortest bond (to Se)"}, "Ag3": {"Vzz_1e21_V_per_m2": 3.48, "asymmetry": 0.26, "Vzz_axis": "towards a neighbouring Te"}, "Ag4": {"Vzz_1e21_V_per_m2": -4.58, "asymmetry": 0.79, "Vzz_axis": "at 27° to its shortest bond (to Se)"}, "Ag5": {"Vzz_1e21_V_per_m2": 1.56, "asymmetry": 0.4, "Vzz_axis": "at 59° to its shortest bond (to Se)"}, "Te1": {"Vzz_1e21_V_per_m2": 8.18, "asymmetry": 0.95}, "Te2": {"Vzz_1e21_V_per_m2": -9.79, "asymmetry": 0.35}, "Se": {"Vzz_1e21_V_per_m2": -8.43, "asymmetry": 0.64}}}, "ground_state": {"method": "r²SCAN+rVV10", "program": "dft", "energy_above_hull_meV_per_atom": 45, "magnetic_order": "none"}, "notes_on_the_results": {"notes": ["By Löwdin's projections, Ag1's d orbitals hold 9.88 electrons, and dxy + dx²−y² − (dxz + dyz)/2 − dz² is 0.00, with z along the axis of Vzz; Ag3's d orbitals hold 9.88 electrons, and dxy + dx²−y² − (dxz + dyz)/2 − dz² is −0.03, with z along the axis of Vzz; Ag4's d orbitals hold 9.88 electrons, and dxy + dx²−y² − (dxz + dyz)/2 − dz² is +0.02, with z along the axis of Vzz. These counts move charge from anions to cations, so they compare only between sites with like neighbours, and to about 0.03 electron. A positive imbalance makes Vzz more positive, but uneven p orbitals, which aren't counted, often outweigh it.", "At Te1, Te2 and Se, a coarser mesh of k-points may change the gradient by up to a quarter, or by 0.04 × 10²¹ V/m² where it is small.", "Where the asymmetry is near 1, Vzz's sign and axis say little."]}, "run_times": {"this_property": ["r²SCAN+rVV10 single point with electric field gradients, 2 runs (11 atoms): 32 s (392 k-points) and 49 s (800 k-points) on 16 vCPUs (AMD EPYC).", "r²SCAN+rVV10 single point (11 atoms, 392 k-points): 39 s on 16 vCPUs (AMD EPYC).", "Together these used 32 vCPU-minutes."]}}